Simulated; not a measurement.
{"step": "Si2H6* + I* → SiH3SiH2* + HI*", "covered_by": "I*, 8 in the cell, or 5.2 a nm²", "face": "NbSi₂(10-12)", "about": "Part of a network of reactions for the thermal atomic layer deposition of NbSi2 on itself. The slab was cut from the crystal at rev-vdW-DF2's lattice (a = 4.810, c = 6.607 Å), and is 7.6 Å thick, with its lowest 52% of atoms held and Si outermost. In rev-vdW-DF2 it had the lowest surface energy, by only 1 to 3%, of 24 endings of 6 low-index faces that aren't polar, each in its smallest cell, at chemical potentials midway between those of the film's equilibria with its two neighbouring solids. In rev-vdW-DF2's tests of this slab with Cl, CO and an adatom, a finer k-mesh than the energies' moved an energy of adsorption by up to 0.006 eV (0.5%), a wider cell (where the site was the same) by 0.01 eV (1.0%), and more held layers by 0.03 eV (2.5%), where the percentages are of those energies' mean size.", "method": "Plane-wave PAW DFT in our DFT code. rev-vdW-DF2 made the structures and vibrations, from starts that learned potentials proposed, and r²SCAN+rVV10, optB88-vdW and RPBE are single points on those structures. optB88-vdW is close kin to rev-vdW-DF2, so their agreement shows little. RPBE has no dispersion, so it binds large fragments too weakly, to the slab and to each other. A star marks what is adsorbed. Energies are electronic, with no zero-point energy unless they say so. PET-MAD ran with D3 dispersion. The slab is Nb27Si60, with its lowest 45 atoms held, in a cell of 1.53 nm² by 27.5 Å, with a dipole correction. Its k-mesh is 2×2 shifted for structures and 3×3 shifted for energies, which are extrapolated from a Gaussian smearing of 0.2 eV. Each energy had a search for lower electronic states. rev-vdW-DF2's also tested for a magnet, and the other methods have spin only where it found one. In a bond or a structure the slab's atoms are marked (s) and the layer's (l), and z is from the slab's highest atom under the layer alone. Atoms count as bonded within 1.22 times the sum of their covalent radii plus 0.1 Å, and hollows of different stacking aren't told apart. Wavenumbers are with the slab held still, so by the reduced mass the stretch of a bond to one of its atoms is too low, by up to about half where that atom is much the lighter. The layer is held still too, so the stretch of a heavy atom's bond to one of its light atoms can be several times too low. The layer's copies are spectators, and whatever the equation names is added to them. Every structure has that same count, which stay whole on the slab but are arranged anew, and its energy is taken against the layer alone, as its own search arranged it, which needn't be the lowest way. What is added can squeeze the spectators into the rest of a small cell, which can cost more than on a wide face at this coverage. Only a metal atom that is added, bare or in a complex, may bond to spectators, and not if one of its ligands is their like. Any other bond to one counts as another species, and so as another step. Whether such a layer would form, or last at a process's temperature, isn't tested here. Each reactant and product is at its lowest found, in a cell of its own with the whole layer. But Si2H6* was sought by landing the free molecule, so a lower form may lie behind a barrier. A path may pass through such a form, and the values still count from the given one.", "the_layer_alone_in_rev-vdW-DF2": {"copies_by_their_bonds": {"I to 1 Nb and 1 Si": 6, "I to 1 Si": 2}}, "search": "The learned potential PET-MAD began 36 scans and 80 guesses with the bonds half made, tried tops in 144 further arrangements of the spectators, and refined the lowest. DFT tried 2 of its lowest paths, and a lower one may exist. Moves between sites, of the spectators too, are taken to be faster than the step.", "known_errors": ["Against 15 barriers of small molecules on Ru, Rh, Ir and NiAl, derived from measurements (three are those of functionals that match molecular beams, one of them RPBE), the mean absolute error was 0.41 eV (46% of the mean size) in rev-vdW-DF2, 0.50 (55%) in r²SCAN+rVV10, 0.35 (39%) in optB88-vdW and 0.16 (18%) in RPBE. On average rev-vdW-DF2 put the 7 from the gas 0.56 eV (77%) too low, the 5 splittings on the surface 0.29 eV (31%) too low and the 3 recombinations 0.28 eV (22%) too high. In rev-vdW-DF2, 29 differences between them of over 0.2 eV (0.87 on average) were 58% off, and 86% had the right sign. So rev-vdW-DF2 missed our pass mark (0.2 eV and 25%, with differences under 50% off and 85% right in sign). RPBE met it. Trends between faces are barely tested. No measured case had a halogen, a precursor or a large ligand, or was on Mo or a silicide.", "That check is of clean faces. Among spectators only two values were checked, water's binding among O on Ru and CO's barrier to burning among O on Rh (with 0.44 of a layer, against the measured 0.5), and the mean absolute error was 0.18 eV (20% of the mean size) in rev-vdW-DF2, 0.33 (37%) in r²SCAN+rVV10, 0.18 (21%) in optB88-vdW and 0.27 (30%) in RPBE. These are too few for a pass.", "A lower arrangement may exist. A fragment that is no step's reactant has seldom had such a start.", "Of 161 random states and tops on covered faces, a search twice as long from another seed found one lower by over 0.1 eV for 29 (18%), by 1.12 eV at most, and only a higher one for 25. It found one for 1 of the 2 that had none.", "In 14 random cases with no spin in the narrower cells, VASP's r²SCAN+rVV10 gave the saddles' heights over their two ends within 0.008 eV of this program's on average (1.0% of their mean size), and 0.04 eV at worst."], "outcome": "The top is a saddle that was converged on DFT's forces, with a negative curvature along its mode. DFT relaxations from its two sides gave the structures before and after it. Those could stop at 0.05 eV/Å, so either may be a shelf and no true minimum.", "top_above_the_reactants_eV": {"covered": {"rev-vdW-DF2": 3.21, "r²SCAN+rVV10": 3.49, "optB88-vdW": 3.48, "RPBE": 3.52, "range": "0.31 eV, 9% of their mean size (0.28 eV without RPBE)"}}, "top_above_the_products_eV": {"covered": {"rev-vdW-DF2": 2.74, "r²SCAN+rVV10": 2.98, "optB88-vdW": 2.91, "RPBE": 3.06, "range": "0.32 eV, 11% of their mean size (0.24 eV without RPBE)"}}, "reaction_energy_eV": {"covered": {"rev-vdW-DF2": 0.46, "r²SCAN+rVV10": 0.51, "optB88-vdW": 0.57, "RPBE": 0.46, "range": "0.11 eV, 22% of their mean size (0.11 eV without RPBE)", "signs": "agree"}, "clean": {"rev-vdW-DF2": 0.75, "r²SCAN+rVV10": 0.75, "optB88-vdW": 0.97, "RPBE": 0.84}}, "rates": {"about": "By transition-state theory, at kT/h over the highest in free energy of the top and the two sides, with no tunnelling, diffusion or count of equivalent paths. Where two fragments meet, a constant is per site, and is to be multiplied by both coverages. The adsorbate's atoms vibrate harmonically on a rigid slab, with imaginary modes and those under 50 cm⁻¹ raised to that, which understates the entropy of what is loosely bound. They leave out the layer's own vibrations and the entropy of its arrangements.", "°C": [200, 300, 400], "forward": {"rev-vdW-DF2_zero_point_change_to_the_top_eV": -0.11, "rev-vdW-DF2_prefactor_over_the_top_at_300_°C_per_s": "6.3e+11", "log10_rate_constant_per_s": {"rev-vdW-DF2": [-21.2, -15.4, -11.3], "r²SCAN+rVV10": [-24.2, -17.9, -13.4], "optB88-vdW": [-24.1, -17.8, -13.4], "RPBE": [-24.6, -18.2, -13.7], "range": [3.4, 2.8, 2.4], "range_without_RPBE": [3.0, 2.5, 2.1]}}, "backward": {"rev-vdW-DF2_zero_point_change_to_the_top_eV": -0.06, "rev-vdW-DF2_prefactor_over_the_top_at_300_°C_per_s": "1.3e+13", "log10_rate_constant_per_s": {"rev-vdW-DF2": [-15.5, -10.5, -6.9], "r²SCAN+rVV10": [-18.0, -12.5, -8.6], "optB88-vdW": [-17.3, -11.9, -8.2], "RPBE": [-18.9, -13.2, -9.3], "range": [3.4, 2.7, 2.4], "range_without_RPBE": [2.5, 2.0, 1.7]}}}, "in_rev-vdW-DF2": {"apart": {"Si2H6*": "it lies clear of the slab", "I*": "I to 1 Si", "HI*": "I to 1 Si", "SiH3SiH2*": "Si to 1 Nb and 1 Si; H to 1 Nb"}, "along_the_path": {"before": {"eV_against_the_top_on_the_structures_mesh": -1.07, "parting_Si5–H7_Å": 1.54, "forming_H7–I9_Å": 4.78, "bonded": "I to 1 Si"}, "top": {"eV_against_the_top_on_the_structures_mesh": 0.0, "parting_Si5–H7_Å": 1.9, "forming_H7–I9_Å": 1.9, "bonded": "Si to 1 Si"}, "after": {"eV_against_the_top_on_the_structures_mesh": -0.38, "parting_Si5–H7_Å": 3.6, "forming_H7–I9_Å": 1.7, "bonded": "Si to 1 Si"}}, "at_the_top": {"bonds_to_the_slab_Å": {"Si5–Si(s)": [2.58]}, "own_bonds_Å": {"Si1–H2": 1.5, "Si1–H3": 1.49, "Si1–H4": 1.5, "Si1–Si5": 2.37, "Si5–H6": 1.5, "Si5–H7": 1.9, "Si5–H8": 1.5, "H7–I9": 1.9}, "bader_charge_e": -0.21, "bader_charges_e": {"Si1": 2.01, "H2": -0.64, "H3": -0.64, "H4": -0.65, "Si5": 1.28, "H6": -0.62, "H7": -0.09, "H8": -0.65, "I9": -0.21}, "work_function_eV": {"the_layer_alone": 4.75, "with_it": 4.93}, "wavenumbers_cm-1": "428i 34 36 41 56 76 129 148 192 208 390 438 479 493 607 640 666 718 832 872 905 912 2079 2098 2135 2148 2180", "to_the_nearest_spectators_Å": ["H6–I(l) 2.99", "Si5–I(l) 3.42", "H8–I(l) 3.64"], "structure_Å": "Si1 0.00 0.00 4.58; H2 -1.39 -0.33 5.01; H3 0.27 1.45 4.80; H4 0.97 -0.81 5.38; Si5 0.17 -0.61 2.30; H6 -1.22 -0.95 1.85; H7 1.42 0.79 2.05; H8 0.95 -1.89 2.23; I9 2.80 1.98 2.57; Si(s) 0.51 0.37 -0.06; I(l) -4.18 -0.49 1.93; I(l) -1.59 2.32 2.07; I(l) 0.31 -5.28 1.07"}}, "notes": ["Si2H6* is bound differently on the clean face (Si to 2 Nb and 1 Si; H to 1 Nb (×2)), so the two faces' values are of unlike states.", "The clean face's top is no saddle."], "doubts": ["Some of these results are doubtful; see the notes after them."], "notes_on_the_results": {"doubts": ["Si2H6*, with the layer, moves an atom of the slab by about 0.78 Å, so it doesn't simply lie on the face as that was cut.", "In rev-vdW-DF2 1 of 6 starts of Si2H6* didn't stay as they were. The lowest of those became SiH3SiH2* + H*, 0.07 eV below the given state, which may be short-lived.", "In rev-vdW-DF2 2 of 4 starts of Si2H6* on the clean face didn't stay as they were. The lowest of those became SiH3SiH2* + H*, 0.05 eV above the given state, which may be short-lived.", "On PET-MAD 15 of 40 starts of Si2H6* on the clean face broke up, so it may split as it lands. Its state is only the lowest that stayed whole.", "In rev-vdW-DF2 1 of 6 starts of SiH3SiH2* on the clean face didn't stay as they were. The lowest of those became SiH2SiH2* + H*, 0.20 eV above the given state, which may be short-lived."]}, "run_times": ["a search for a fragment's layers with the learned potential PET-MAD (103 atoms): 1,825 s on 16 vCPUs (AMD EPYC).", "anneals by molecular dynamics, and relaxations with a learned potential, and not DFT (95 atoms): 102 s on one shared H100.", "relaxations with a learned potential, and not DFT (95 atoms): 1 s on one shared H100.", "rev-vdW-DF2 relaxation of a slab in our DFT code, 5 runs (95 atoms): 98 to 223 s each on 16 vCPUs (AMD EPYC, Intel Xeon).", "rev-vdW-DF2 single point on a slab in our DFT code, with a search for lower electronic states, 4 runs (95 to 104 atoms): 45 to 1,056 s each on 16 vCPUs (AMD EPYC, Intel Xeon).", "a search for a fragment's poses with the learned potential PET-MAD (95 atoms): 325 s on 16 vCPUs (AMD EPYC).", "a search for a step's saddles with the learned potential PET-MAD, 2 runs (96 to 104 atoms): 1,919 to 3,452 s each on 16 vCPUs (AMD EPYC, Intel Xeon).", "a search for a fragment's poses among spectators with the learned potential PET-MAD (103 atoms): 635 s on 16 vCPUs (AMD EPYC).", "rev-vdW-DF2 search for a saddle and its ends in our DFT code, with the learned potential PET-MAD choosing the steps (104 atoms): 1,549 s on 16 vCPUs (AMD EPYC).", "r²SCAN+rVV10 single point on a slab in our DFT code, with a search for lower electronic states, 2 runs (95 to 104 atoms): 211 to 645 s each on 16 vCPUs (AMD EPYC, Intel Xeon).", "optB88-vdW single point on a slab in our DFT code, with a search for lower electronic states, 2 runs (95 to 104 atoms): 67 to 77 s each on 16 vCPUs (AMD EPYC).", "RPBE single point on a slab in our DFT code, with a search for lower electronic states, 2 runs (95 to 104 atoms): 44 to 89 s each on 16 vCPUs (AMD EPYC, Intel Xeon).", "rev-vdW-DF2 force constants of an adsorbate by finite differences in our DFT code, 2 runs (104 atoms): 477 to 1,013 s each on 16 vCPUs (AMD EPYC, Intel Xeon)."]}